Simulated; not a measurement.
{"formula": "Sc4C2O", "space_group": "R-3m", "property": "electron–phonon coupling and superconductivity", "method": {"name": "An attempt at harmonic phonons and their coupling to the electrons by linear response in r²SCAN, without spin–orbit coupling, and then at the isotropic Eliashberg equations, with an assumed μ* of 0.13, the conventional value (arXiv:cond-mat/9604124), which we take at the phonons' root mean square energy", "program": "dft", "known_error": "In our tests, several metals that have been made had an imaginary phonon in PBEsol, and of the 48 that didn't, three had one in r²SCAN."}, "notes": ["The DFT code relaxed the crystal again in r²SCAN, where its volume is the same. Linear response gave its harmonic phonons and their coupling to the electrons, on a mesh that stands for a supercell 13 Å wide. The electrons' smearing of 0.4 eV, with which the phonons were calculated, can hide a weak charge-density wave. For the sums over the Fermi surface, the phonons and their coupling were interpolated onto a much denser mesh."], "caution": "Some of these results are doubtful; see the notes after them.", "values": {"electron_phonon_coupling_lambda": null, "superconducting_temperature_K": null}, "structure": {"cell": {"a": 3.275, "c": 32.871}, "sites": [["Sc", "6c", 0, 0, 0.1164], ["Sc", "6c", 0, 0, 0.2926], ["C", "6c", 0, 0, 0.4138], ["O", "3a", 0, 0, 0]], "relaxed_in": "r²SCAN", "starting_structure": "a calculated one from the Alexandria database"}, "ground_state": {"method": "r²SCAN", "program": "dft", "energy_above_hull_meV_per_atom": 24, "magnetic_order": "none"}, "notes_on_the_results": {"notes": ["No value is given. Its phonons are real at the calculated wavevectors but come out imaginary between them, as they do in a crystal that is nearly unstable, or on a mesh that is too coarse. One such is 2.6i meV, which may be a real instability or the interpolation's fault. There were 4 runs, in which the phonons' mesh, the k-points and the Fermi surface's mesh stood for supercells of the following widths. At 13, 39 and 105 Å, some phonons came out imaginary between the calculated wavevectors, and λ was 0.16. At 14, 29 and 116 Å, some phonons came out imaginary between the calculated wavevectors. At 17, 34 and 103 Å, the same happened. At 22, 44 and 131 Å, the same happened. No larger mesh was tried, by our limits on a calculation's memory and time. The last run that gave numbers is the one at 13, 39 and 105 Å.", "The run's numbers follow all the same. They may be far off.", "Coupling: λ = 0.16, with 0.31 states per eV per atom at r²SCAN's Fermi level. The phonons that couple have a logarithmic mean of 27.7 meV and a root mean square of 41.4 meV, so λ⟨ω²⟩ = 275 meV². That product goes inversely as the mass of the atoms that move, so it weighs light atoms most, and compares the strength of scattering only between crystals of like masses. The highest phonon is 80.0 meV.", "Phonons under 32.2 meV give half of λ. By wavevector, the 27% of the zone that couples most strongly gives half. The three lowest of the 21 branches give 26%. By the atoms that move, Sc gives 0.10, C gives 0.04 and O gives 0.02.", "Transition: the isotropic Eliashberg equations give none down to 0.1 K with an assumed repulsion of μ* = 0.13, or even 0.10.", "The coupling makes the electrons 1 + λ = 1.16 times as heavy, and with that their heat capacity over the temperature is γ = 5.93 mJ/(mol K²) per formula unit. The bands alone give a plasma energy of E = 2.8 eV and a Fermi speed of v = 0.37 × 10⁶ m/s, in the mean over directions. With no isotropic transition, no gap, penetration depth or coherence length is given.", "With an eighth of the points on the mesh for the Fermi surface, λ comes out 4% higher. The full mesh's density of states is within 3% of the converged one. These numbers are from the run at 13, 39 and 105 Å. At q = (0, 0, 1.5) and q = (0.5, 0, 0.5) in the reciprocal axes of the cell that is given, where a distortion would double the primitive cell, the phonons are merely interpolated, so an instability there could be missed. The usual correction of the interpolated phonons, from a finer mesh of k-points, couldn't be had, so they are interpolated plainly, which can put λ a fifth or more off."]}, "run_times": {"this_property": ["r²SCAN single point, 2 runs (7 atoms): 6 s (98 k-points) and 25 s (1,024 k-points) on 4 vCPUs (Intel Xeon).", "r²SCAN relaxation (7 atoms, 432 k-points, 3 steps): 20 s on 4 vCPUs (Intel Xeon).", "r²SCAN DFPT electron–phonon coupling with its ground state, Boltzmann resistivity and Eliashberg equations (7 atoms, 432 k-points, 16-point q-mesh, 8,192-point fine k- and q-mesh): 11 min on 60 vCPUs (Intel Xeon).", "r²SCAN DFPT electron–phonon coupling with its ground state, Boltzmann resistivity and Eliashberg equations, completed despite an imaginary phonon, 3 runs (7 atoms): from 37 min (200 k-points, 25-point q-mesh, 12,800-point fine k- and q-mesh) to 2.2 h (800 k-points, 100-point q-mesh, 21,600-point fine k- and q-mesh) on 60 vCPUs (Intel Xeon), summing to 4.1 h.", "Together these used 256 vCPU-hours."]}}